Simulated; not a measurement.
{"formula": "Mn3O2F6", "space_group": "Pc", "property": "orbital make-up of the electronic states", "method": {"name": "r²SCAN+U (U = 1.7 eV on Mn), with Löwdin's projections of the states", "program": "our DFT code", "known_error": "In our tests on eleven compounds of Cr to Ni, VASP's U, which acts on other orbitals than our DFT code's, gave the d states 1 to 9 points more of the valence edge, in one made the lowest empty state another band's, and moved the d states' centre up by up to 0.4 eV and the anion's p down by up to 0.6 in the five where those were compared, while another choice of orbitals often changes a share by 10 to 60% of itself."}, "notes": ["Our DFT code projects the states on free atoms' orbitals, made orthogonal by Löwdin's method, and our own script averages over energy, so counts and shares are approximate.", "A shell's centre is the mean energy of the middle 80% of its filled states, over all its element's atoms, and its marks are the means around their 10% and 90% points. Its count includes its share of the bonds, so a formally empty shell has one too.", "What a shell has below the lowest energy that is counted, as in the 2s bands of N, O and F, is left out, so its count can be short.", "Energies are from the Fermi level, and states are counted down to −12 eV. A shell may have gaps between its marks, so its centre is a mean and needn't be a level. Weight in a distant band can pull a mark far out, and the centre too.", "The U lowers the filled states of the shell that it acts on and raises the empty ones, so these figures depend on its size.", "Densities of states are of both spins, and are converged to about 5%, except beside narrow peaks and in dips. Those at the Fermi level are averaged over about 0.1 eV, so beside a steep edge they take in its tail.", "The rest of the states lies in shells that aren't named, such as most elements' outer s, or in no orbital, as between the atoms. Most metals' empty p shells aren't projected on, so their neighbours' counts and shares take in part of that weight.", "The remaining notes are on the crystal's structure and ground state.", "r²SCAN+U can choose the wrong magnetic order, or give one to a crystal that really has none."], "caution": "The crystal's structure or ground state is in some doubt; see the notes after the results.", "structure": {"cell": {"a": 5.407, "b": 4.701, "c": 9.869, "beta": 95.06}, "sites": [["Mn", "2a", 0, 0.2232, 0], ["Mn", "2a", 0.227, 0.2334, 0.7448], ["Mn", "2a", 0.4786, 0.2733, 0.4905], ["O", "2a", 0.2098, 0.0679, 0.5664], ["O", "2a", 0.2505, 0.408, 0.9173], ["F", "2a", 0.0424, 0.4159, 0.1604], ["F", "2a", 0.4394, 0.0976, 0.3254], ["F", "2a", 0.5147, 0.4213, 0.6652], ["F", "2a", 0.73, 0.0268, 0.0593], ["F", "2a", 0.7641, 0.4907, 0.437], ["F", "2a", 0.9481, 0.0529, 0.829]], "relaxed_in": "r²SCAN+U (U = 1.7 eV on Mn)", "starting_structure": "a calculated one from the Materials Project"}, "values": {"filled_shells": {"Mn 3d": {"electrons_per_atom": 4.7, "centre_eV": -4.69, "lower_mark_eV": -7.1, "upper_mark_eV": -1.8}, "O 2p": {"electrons_per_atom": 5.0, "centre_eV": -3.7, "lower_mark_eV": -6.5, "upper_mark_eV": -1.4}, "F 2p": {"electrons_per_atom": 5.6, "centre_eV": -4.84, "lower_mark_eV": -6.9, "upper_mark_eV": -3.0}}, "states_at_the_fermi_level_per_eV_per_atom": 0.016, "mean_states_per_eV_per_atom_in_ranges_from_the_fermi_level": {"−1.5 to 0 eV": 0.18, "−0.3 to 0 eV": 0.026, "0 to 0.3 eV": 0.077, "0 to 1.5 eV": 0.16}, "shares_at_the_fermi_level_percent": {"Mn 3d": 61, "F 2p": 18, "O 2p": 15, "the rest": 7}, "states_at_the_fermi_level_per_eV_per_atom_of_its_element": {"Mn 3d": 0.037, "O 2p": 0.014, "F 2p": 0.005}}, "ground_state": {"method": "r²SCAN+U", "program": "our DFT code", "energy_above_hull_meV_per_atom": 63, "magnetic_order": "ferromagnetic", "kind_of_order_is_decided_in_this_method": false}, "notes_on_the_results": {"notes": ["Within 1.5 eV of the Fermi level the density of states, per eV and atom and averaged over about 0.1 eV, is highest (0.59) at −1.10 eV. It stays above half of that from −1.33 to −0.98 eV. Within 1.5 eV of the Fermi level it is lowest (0.013) at −0.05 eV.", "The remaining notes are on the crystal's structure and ground state.", "The electrons with a U may settle in several states, and this is the lowest that a search found in this cell.", "The crystal comes out as a metal with its U, which suits insulators: a U favours moments, and an order of charges or orbitals that would open a gap can be missed."]}, "run_times": {"this_property": ["Our DFT code, r²SCAN+U single point with density of states (22 atoms, 224 k-points, 1,176-point k-mesh for the density of states, spin-polarised): 5.1 min on 16 vCPUs (AMD EPYC)."]}}